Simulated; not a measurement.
{"formula": "KAuZrTe3", "space_group": "P2_1/m", "property": "relaxed structure and formation energy", "method": {"name": "r²SCAN+rVV10", "program": "dft"}, "notes": ["A learned potential took the relaxation's first steps, and DFT finished it. No distortion of lower symmetry was looked for, except any that an order of spins or orbitals brings, so the crystal may be unstable against one.", "The hull is built from a list of measured and predicted phases of these elements, in the same method. Most of those were relaxed by a learned potential and then loosely by DFT, which in a few left the potential's cell as it was.", "In our tests the cohesive energies of 22 transition metals missed by 0.4 eV per atom on average, and a compound carries its elements' errors in proportion.", "A label such as Te1 counts that element's sites, in the structure's order.", "The formation energy is relative to bcc K, fcc Au, ω-Zr (lower in r²SCAN+rVV10 than its usual form) and trigonal Te.", "Without spin–orbit coupling, a narrow gap in r²SCAN+rVV10 of a compound of Sb, Te, Hg or Tl can be too wide as well as too narrow."], "caution": "Some of these results are doubtful; see the notes after them.", "values": {"formation_energy_eV_per_atom": -0.919, "energy_above_hull_meV_per_atom": 0, "cohesive_energy_eV_per_atom": 3.96, "band_gap_eV": 0.1, "gap_is_direct": false, "least_direct_gap_eV": 0.21, "density_g_per_cm3": 6.53, "volume_Å3_per_atom": 30.11, "magnetic_order": "none", "formation_energy_with_spin_orbit_eV_per_atom": -0.912, "band_gap_with_spin_orbit_eV": 0.0, "states_at_fermi_level_with_spin_orbit_per_eV_per_atom": 0.013, "dimensions_of_bonding": 3, "is_polar": false, "nearest_neighbours_Å": {"Au–Te": 2.71, "Zr–Te": 2.84, "K–Te": 3.46}, "neighbours": {"K": "7 Te (2 at 3.46, 4 at 3.49 and 1 at 3.80 Å) [1 more Te at 4.32 Å]", "Au": "4 Te (1 at 2.71, 2 at 2.82 and 1 at 2.95 Å), 2 Au at 3.08 Å and 2 Zr at 3.19 Å [AuTe₄ tetrahedron, angles 95 to 116°]", "Zr": "6 Te at 2.84 to 3.01 Å and 2 Au at 3.19 Å [ZrTe₆ octahedron, angles 79 to 108°]", "Te1": "1 Au at 2.71 Å, 2 Zr at 2.93 Å and 2 K at 3.49 Å", "Te2": "3 Au (2 at 2.82 and 1 at 2.95 Å), 1 Zr at 2.84 Å and 3 K (2 at 3.49 and 1 at 3.80 Å)", "Te3": "3 Zr (2 at 2.96 and 1 at 3.01 Å) and 2 K at 3.46 Å"}, "lowest_mixture_of_other_formulas": [{"formula": "ZrTe2", "space_group": "P-3m1", "share_of_atoms": 0.5, "formation_energy_eV_per_atom": -1.057, "structure_is_from": "the Materials Project"}, {"formula": "KAuTe", "space_group": "P6_3/mmc", "share_of_atoms": 0.5, "formation_energy_eV_per_atom": -0.73, "structure_is_from": "the Materials Project"}], "energy_above_that_mixture_meV_per_atom": -26}, "structure": {"cell": {"a": 8.635, "b": 4.175, "c": 10.71, "beta": 110.66}, "sites": [["K", "2e", 0.2402, 0.25, 0.2092], ["Au", "2e", 0.4159, 0.25, 0.8918], ["Zr", "2e", 0.7981, 0.25, 0.3262], ["Te", "2e", 0.4212, 0.25, 0.64], ["Te", "2e", 0.7713, 0.25, 0.0545], ["Te", "2e", 0.9441, 0.25, 0.626]], "relaxed_in": "r²SCAN+rVV10", "before_relaxation": {"source": "a calculated one from the Alexandria database", "space_group": "P2_1/m", "cell": {"a": 8.905, "b": 4.211, "c": 10.886, "beta": 111.68}, "sites": [["K", "2e", 0.2427, 0.25, 0.2166], ["Au", "2e", 0.4134, 0.25, 0.8916], ["Zr", "2e", 0.7988, 0.25, 0.3247], ["Te", "2e", 0.4132, 0.25, 0.6398], ["Te", "2e", 0.7672, 0.25, 0.0541], ["Te", "2e", 0.9479, 0.25, 0.6242]]}}, "notes_on_the_results": {"notes": ["The values with spin–orbit coupling rest on a further run, with no atom moved. All the others leave it out. The states at the Fermi level that it has with the coupling are averaged over about 0.1 eV, and the mesh of k-points doesn't resolve so few.", "With a gap as narrow as this crystal's, r²SCAN+rVV10 can put the wrong valley lowest, as it does in Ge.", "Through its 4 Te, Au shares edges with 2 Au and 2 Zr, and corners with 2 Au (Au–Te–Au 95°) and 1 Zr. Through its 6 Te, Zr shares edges with 2 Au and 4 Zr, and a corner with 1 Au. That count leaves out K.", "Another structure of this formula, one from OQMD in space group Pnma, lies 2 meV per atom above the crystal, which counts as a tie, and has nearly the same volume.", "No lower state came from starting with parallel spins.", "The band gap is indirect, from Γ to the zone-boundary point k = (0, 0, 0.5). The least direct gap lies at a point near k = (0.01, 0, −0.17). Here k is in the reciprocal axes of the conventional cell.", "With spin–orbit coupling any gap is at most 0.02 eV."], "on_the_method": {"known_error": "On compounds with a large volume per atom in our tests, it missed measured formation enthalpies by 0.06 eV per atom and volumes by 1.7% on average. Its competing phases and elements may have used any of our builds. Put on one zero, their energies agreed within 0.13 meV per atom in nine of ten, but about one magnetic run in fifty ended in another state."}}, "run_times": {"relaxation_and_ground_state": ["The learned potential PET-MAD, first guess at the structure, which DFT may not use (12 atoms): 20 s on 4 vCPUs (AMD EPYC).", "r²SCAN+rVV10 single point, 2 runs (12 atoms): 25 s (72 k-points) and 43 s (30 k-points, spin-polarised) on 4 vCPUs (Intel Xeon).", "r²SCAN+rVV10 single point, 5 runs (12 atoms): from 7 s (100 k-points, spin-polarised, light settings) to 18 s (144 k-points) on 16 vCPUs, summing to 56 s.", "r²SCAN+rVV10 relaxation (12 atoms, 60 k-points, 7 steps): 10 s on 16 vCPUs (AMD EPYC).", "r²SCAN+rVV10 single point with band energies, 4 runs (12 atoms, 120 k-points): from 5 s (bands at 10 k-points) to 29 s (bands at 170 k-points) on 16 vCPUs, summing to 60 s.", "r²SCAN+rVV10+SOC single point with band energies (12 atoms, 72 k-points, bands at 13 k-points): 20 s on 16 vCPUs (AMD EPYC).", "r²SCAN+rVV10+SOC single point with density of states (12 atoms, 70 k-points, 560-point k-mesh for the density of states): 10 min on 16 vCPUs (Intel Xeon).", "Together these used 3.4 vCPU-hours."]}}